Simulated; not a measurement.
{"formula": "Re6CoPd", "space_group": "P-6m2", "property": "orbital make-up of the electronic states", "method": {"name": "r²SCAN, with Löwdin's projections of the states", "program": "our DFT code", "known_error": "In our tests on 61 crystals, our DFT code and VASP agreed within 0.05 eV on a centre and 1 point on a share nine times in ten, but another choice of orbitals often changes a share by 10 to 60% of itself, and typically moves a centre by 0.1 eV, or by 0.3 for an early metal's d and 0.7 for a metal's p."}, "notes": ["Our DFT code projects the states on free atoms' orbitals, made orthogonal by Löwdin's method, and our own script averages over energy, so counts and shares are approximate.", "A shell's centre is the mean energy of the middle 80% of its filled states, over all its element's atoms, and its marks are the means around their 10% and 90% points. Its count includes its share of the bonds, so a formally empty shell has one too.", "Energies are from the Fermi level, and states are counted down to −12 eV. A shell may have gaps between its marks, so its centre is a mean and needn't be a level. Weight in a distant band can pull a mark far out, and the centre too.", "Densities of states are of both spins, and are converged to about 5%, except beside narrow peaks and in dips. Those at the Fermi level are averaged over about 0.1 eV, so beside a steep edge they take in its tail.", "The rest of the states lies in shells that aren't named, such as most elements' outer s, or in no orbital, as between the atoms. Most metals' empty p shells aren't projected on, so their neighbours' counts and shares take in part of that weight.", "These states are calculated without spin–orbit coupling, which would split Re 5d.", "The remaining notes are on the crystal's structure and ground state.", "r²SCAN puts the magnetic metals Cr, Fe and Co too low in energy beside many of their compounds, so one that has been made can seem unstable, most of all where that element is among its competing phases."], "caution": "The crystal's structure or ground state is in some doubt; see the notes after the results.", "values": {"filled_shells": {"Re 5d": {"electrons_per_atom": 5.9, "centre_eV": -3.17, "lower_mark_eV": -6.0, "upper_mark_eV": -0.7}, "Co 3d": {"electrons_per_atom": 7.8, "centre_eV": -1.55, "lower_mark_eV": -3.8, "upper_mark_eV": -0.4}, "Pd 4d": {"electrons_per_atom": 9.0, "centre_eV": -4.44, "lower_mark_eV": -6.4, "upper_mark_eV": -1.9}}, "states_at_the_fermi_level_per_eV_per_atom": 0.51, "mean_states_per_eV_per_atom_in_ranges_from_the_fermi_level": {"−1.5 to 0 eV": 1.18, "−0.3 to 0 eV": 0.87, "0 to 0.3 eV": 0.34, "0 to 1.5 eV": 0.48}, "shares_at_the_fermi_level_percent": {"Re 5d": 60, "Co 3d": 22, "Pd 4d": 3, "the rest": 14}, "states_at_the_fermi_level_per_eV_per_atom_of_its_element": {"Re 5d": 0.41, "Co 3d": 0.91, "Pd 4d": 0.14}}, "structure": {"cell": {"a": 5.45, "c": 4.367}, "sites": [["Re", "3j", 0.505, 0.495, 0], ["Re", "3k", 0.8316, 0.1684, 0.5], ["Co", "1a", 0, 0, 0], ["Pd", "1d", "1/3", "2/3", 0.5]], "relaxed_in": "r²SCAN", "starting_structure": "a calculated one from the Open Quantum Materials Database"}, "ground_state": {"method": "r²SCAN", "program": "our DFT code", "energy_above_hull_meV_per_atom": 18, "magnetic_order": "ferromagnetic", "kind_of_order_is_decided_in_this_method": false}, "notes_on_the_results": {"notes": ["Within 1.5 eV of the Fermi level the density of states, per eV and atom and averaged over about 0.1 eV, is highest (1.45) at −1.05 eV. Within 1.5 eV of the Fermi level it is lowest (0.30) at +0.25 eV.", "The remaining notes are on the crystal's structure and ground state.", "The magnetic order is undecided, since the lowest states are too close to rank with confidence. DFT often gives a metal weak moments that the real one lacks, so this one's may not be real."]}, "run_times": {"this_property": ["Our DFT code, r²SCAN single point with density of states (8 atoms, 8×8×8 k-mesh, 2,940-point k-mesh for the density of states, spin-polarised): 51 s on 16 vCPUs (Intel Xeon)."]}}